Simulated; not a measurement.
{"series": "XPS lines: one dangling bond's passivants (at H189, a dangling bond on Si, backed by three O) in a stack of SiO₂ on the polar faces of 4H-SiC, by the passivant", "what_changes": "the passivant. The atom with the hole differs too, as each member says", "about": "These values are gathered from the members' own records, and the series may have further members that aren't given here. A pair of members is compared in the methods that have both. The methods disagree on it if two put it in opposite orders, each by more than any stated margin, and it's otherwise too close to tell if one is within that margin. Signs are counted likewise. A percentage is null where the mean size is within the margin. Agreement between methods doesn't show that they're right.", "quantities": [{"quantity": "the change that the defect makes in an atom's O 1s binding energy, in eV, with the defect in charge 0", "methods_and_checks": ["XPS binding energies by ΔSCF in VASP 6.6.1, with plane waves to 420 eV and PAW potentials, in the screened hybrid HSE06, the meta-GGA r²SCAN and the GGA PBEsol, each self-consistent. A binding energy is the total energy with one core electron taken from one atom, less the ground state's, with the atoms held. The valence electrons relax about the hole. The hole is spherical and has no spin, and the other core electrons are frozen, so there are no multiplets, spin–orbit splittings, satellites or widths. The structures were relaxed beforehand in our DFT code's HSE06. The runs have the one k-point (¼, ¼, ¼). The electron leaves the cell, and the hole's periodic images are removed by this study's own solution of Komsa and Pasquarello's model, with the layers' calculated optical permittivities. That leaves a lone hole at its nearest interface, with the thick layer on each side going on for ever, and with any layer of under 8.5 Å between them as it is. No layer has free carriers. The defect has the lowest form that a search found near its site, from starts that were built by rule or proposed by learned potentials. It's named as it was built, and its bonds show what it became. Only a few of the added and near atoms have a hole. Most near ones were picked for a bond to an added atom or for the largest change of their potential in our DFT code, so they aren't typical. Each charge has the spin that a search for lower electronic states found in our DFT code, and keeps it with the hole. Of the charges that stayed at the defect, those given are up to three that HSE06 has lowest as the Fermi level crosses the gap of 4H-SiC, with the one at its top, and the neutral one of a bare O vacancy. None under −4 was tried, and those over +4 only for some impurities and added protons. The defect's own images are removed by that model too, with static permittivities, and its cell is lined up with the clean stack at the far atoms. Each binding energy is calculated as a difference from the same line in a gas, and put on an absolute scale by the measured O 1s at 539.9 eV in H₂O (as given in Huang, J. Chem. Theory Comput., 20, 7990, 2024). A shift uses no measured value. The valence edge of 4H-SiC is its bulk's, at the layer's middle in the clean stack, in each functional's own bands, and a crystal's includes spin–orbit coupling. Its distance from this cell's last filled level is our DFT code's, with r²SCAN's for PBEsol. A measurement from the Fermi level is higher by that level's height over the edge. Against measurements, this study's HSE06 values (r²SCAN's at metals) were off on average by 0.32 eV (28.4%) in 55 shifts of atoms at interfaces or defects (with the right sign in 50 of the 51 of 0.3 eV or more), 0.33 eV (12.1%) in 16 shifts between layers (with the right sign in 16 of the 16 of 0.3 eV or more) and 0.42 eV (42% of a typical shift of 1 eV) in 38 lines counted from another element's or from a metal's Fermi level. Our marks are 25% with nine right signs in ten for each of the first two groups, and 0.5 eV for the third. By those, the first misses. Without GeO₂'s values, whose miss led us to change Ge's PAW file, the first group was 0.29 eV (26.6%) off, and the first misses. 49 more measured values have no calculated one. A measured peak's assignment to a bonding is itself often inferred, and some were measured on another shell, as Ga's and Ge's 3d. Of the shifts in the first two groups, O's 12 were 0.50 eV (32.1%) off. As a test of the frozen core, HSE06's shifts between gas molecules were set against all-electron ΔSCF in PySCF: O 1s was, on average over 15 shifts, 0.02 eV (1%) off. Each value is one atom's, in one small model, and atoms of one bonding differ by a few tenths of an eV in a glass. The core is frozen but for the hole."], "members": [{"member": "a dangling bond on Si, backed by three O, with As in place of the Si (built at H189 and Si188), 4.7 Å into the amorphous SiO₂ from interface 1: O224, bonded to the added As, with bonds to one As and one Si", "HSE06": -0.57, "r²SCAN": -0.58, "PBEsol": -0.55}, {"member": "a dangling bond on Si, backed by three O, with Cl (built at H189), 5.0 Å into the amorphous SiO₂ from interface 1: O224, 2.3 Å from the defect's centre, with bonds to two Si", "HSE06": 0.23, "r²SCAN": 0.22, "PBEsol": 0.21}, {"member": "a dangling bond on Si, backed by three O, with Sb in place of the Si (built at H189 and Si188), 4.8 Å into the amorphous SiO₂ from interface 1: O224, bonded to the added Sb, with bonds to one Sb and one Si", "HSE06": -1.0, "r²SCAN": -1.0, "PBEsol": -0.95}, {"member": "a dangling bond on Si, backed by three O, with Sb in place of the Si (built at H189 and Si188), 4.8 Å into the amorphous SiO₂ from interface 1: O274, bonded to the added Sb, with bonds to one Sb and one Si", "HSE06": -0.95, "r²SCAN": -0.96, "PBEsol": -0.92}], "agreement": {"margin": 0.1, "all methods": {"on_each_member's_sign": {"agree": 4, "disagree": 0}, "on_each_pair's_order": {"agree": 5, "disagree": 0, "too_close_to_tell": 1}}, "r²SCAN against HSE06": {"on_each_member's_sign": {"agree": 4, "disagree": 0}, "on_each_pair's_order": {"agree": 5, "disagree": 0, "too_close_to_tell": 1}, "mean_difference": -0.0075, "mean_absolute_difference_as_percent_of_the_mean_size": 1.1, "mean_absolute_difference_in_changes_between_members_as_percent_of_their_mean_size": 0.7}, "PBEsol against HSE06": {"on_each_member's_sign": {"agree": 4, "disagree": 0}, "on_each_pair's_order": {"agree": 5, "disagree": 0, "too_close_to_tell": 1}, "mean_difference": 0.02, "mean_absolute_difference_as_percent_of_the_mean_size": 4.4, "mean_absolute_difference_in_changes_between_members_as_percent_of_their_mean_size": 5.4}}}]}